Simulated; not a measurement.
{"formula": "C10H20O2", "space_group": "P2_1", "property": "band gap", "method": {"name": "HSE06, without phonons or spin–orbit coupling, but for the values that name the coupling", "program": "dft", "known_error": "In our tests on crystals of molecules or rare-gas atoms, HSE06's gap was 2 to 4.6 eV narrower than our G₀W₀'s and 3.8 narrower than one measured band gap, though 0.3 above one edge of absorption."}, "notes": ["HSE06's band edges were sought on its k-mesh, at points where the ground state's bands lie at or near their edges, and where its own levels pointed to a narrower gap. So a place that symmetry doesn't fix is usually taken from those bands, and is only rough.", "Coordinates of k are in the reciprocal axes of the conventional cell."], "values": {"band_gap_eV": 7.22, "gap_type": "direct", "valence_top_at": "near k = (0, 0.39, 0.5)", "conduction_bottom_at": "near k = (0, 0.39, 0.5)", "least_direct_gap_eV": 7.22, "band_gap_with_spin_orbit_eV": 7.22}, "structure": {"cell": {"a": 8.284, "b": 6.473, "c": 9.412, "beta": 107.88}, "sites": [["C", "2a", -0.0076, -0.0008, 0.2245], ["C", "2a", 0.1143, 0.2138, 0.4527], ["C", "2a", 0.1562, 0.0764, 0.3369], ["C", "2a", 0.2509, 0.4103, 0.2362], ["C", "2a", 0.2762, 0.178, 0.2598], ["C", "2a", 0.3273, 0.0487, 0.8386], ["C", "2a", 0.3699, 0.5, 0.1569], ["C", "2a", 0.4155, 0.727, 0.7303], ["C", "2a", 0.4442, 0.9586, 0.7577], ["C", "2a", 0.4626, 0.1345, 0.3452], ["H", "2a", 0.017, 0.3862, 0.9764], ["H", "2a", 0.0765, 0.6277, 0.8429], ["H", "2a", 0.0455, 0.1269, 0.5152], ["H", "2a", 0.0347, 0.3432, 0.3982], ["H", "2a", 0.089, 0.4313, 0.7153], ["H", "2a", 0.0576, 0.6004, 0.1522], ["H", "2a", 0.2214, 0.9375, 0.3942], ["H", "2a", 0.1939, 0.0216, 0.7777], ["H", "2a", 0.2282, 0.2768, 0.5334], ["H", "2a", 0.2492, 0.1075, 0.1487], ["H", "2a", 0.2777, 0.4862, 0.3457], ["H", "2a", 0.284, 0.6987, 0.6625], ["H", "2a", 0.3461, 0.2153, 0.8548], ["H", "2a", 0.3521, 0.9774, 0.9488], ["H", "2a", 0.3389, 0.4305, 0.0453], ["H", "2a", 0.3465, 0.6665, 0.1412], ["H", "2a", 0.4164, 0.0337, 0.6481], ["H", "2a", 0.4326, 0.6499, 0.8379], ["H", "2a", 0.4811, 0.967, 0.3575], ["H", "2a", 0.4918, 0.1972, 0.4588], ["O", "2a", 0.0284, 0.8456, 0.1302], ["O", "2a", 0.0776, 0.4489, 0.1531]], "relaxed_in": "r²SCAN+rVV10", "starting_structure": "a measured one from the Crystallography Open Database"}, "ground_state": {"method": "r²SCAN+rVV10", "program": "dft", "energy_above_hull_meV_per_atom": 76, "band_gap_eV": 6.04, "magnetic_order": "none"}, "notes_on_the_results": {"notes": ["The valence bands are as high at the zone-boundary point k = (0, 0.5, 0.5), to within 0.01 eV.", "Spin–orbit coupling doesn't change the gap in r²SCAN on this structure, and so is taken not to change HSE06's.", "The remaining notes are on the crystal's structure and ground state.", "Its volume ends 8% smaller than in the measured structure from which it began. The calculation leaves out thermal and zero-point expansion."]}, "run_times": {"this_property": ["HSE06 single point with band energies (64 atoms, 12 k-points, bands at 11 k-points): 72 s on 16 vCPUs (Intel Xeon).", "r²SCAN single point, 2 runs (64 atoms): 11 s (90 k-points) and 13 s (24 k-points) on 16 vCPUs.", "r²SCAN single point with band energies, 2 runs (64 atoms, 24 k-points): 12 s (bands at 43 k-points) and 34 s (bands at 63 k-points) on 16 vCPUs.", "r²SCAN+SOC single point with band energies (64 atoms, 24 k-points, with a search for the band edges over many further k-points): 2.2 min on 16 vCPUs (Intel Xeon).", "Together these used 74 vCPU-minutes.", "Of these, the runs added for a study of the band edges with spin–orbit coupling (methods run: r²SCAN, r²SCAN+SOC) used 54 vCPU-minutes.", "A calculation may also rest on runs that weren't added for it."]}}